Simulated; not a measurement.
{"formula": "AgAu5", "space_group": "Cm", "property": "optical response and colour of a metal", "method": {"name": "r²SCAN", "program": "dft", "known_error": "In our tests on 21 metals, its reflectance near 633 nm missed the measured one by 4 percentage points in the median, but by 19 to 28 in copper, TiN and AuAl₂, and in an earlier test by 38 in VN."}, "notes": ["The spectrum is that of independent particles, without local fields or spin–orbit coupling. The free electrons' damping isn't calculated, but taken as 0.1 eV. The transitions between bands are smeared by 0.1 eV, and their lifetimes, which would smooth peaks and dips, are left out.", "A reflectance is a flat surface's at normal incidence, and the colour is that of its mirror reflection in daylight. They and ε are means over polarisations. The film is free-standing and has that mean ε, and the sunlight is AM1.5G. The sphere is far smaller than the wavelength, and a value for a range is a mean over photon energy.", "r²SCAN puts the filled d bands of Au too high, so any transitions from them begin too low, in a true metal by some tenths of an eV.", "The lowest plasmon is taken as the first energy at which ε₁ rises through zero with an ε₂ under 2, or under 5 if that zero is sharp. The strongest peak of energy loss can lie far higher. Over 8 eV ε₁ often grazes zero, so the plasmon can be many eV wide, and another zero could have counted. Its energy hasn't been tested against measurement."], "values": {"unscreened_plasma_energy_of_free_electrons_eV": 8.31, "least_unscreened_plasma_energy_over_polarisations_eV": 7.91, "polarisation_of_plasmon_and_onset": "in the direction in which the crystal conducts best", "lowest_plasmon_eV": 21.92, "interband_onset_eV": null, "reflectance_percent": {"450 nm": 48, "550 nm": 58, "633 nm": 87, "650 nm": 90}, "permittivity_at_633_nm": {"ε1": -11, "ε2": 2.9}, "interband_ε2": {"0.5 eV": 55, "0.75 eV": 12, "1 eV": 5.1, "1.25 eV": 3.0, "1.5 eV": 2.1, "2 eV": 2.3, "3 eV": 7.3, "5 eV": 4.3}, "plasmonic_quality_−ε1/ε2_at_633_nm": 3.8, "colour_CIELAB": {"L*": 84, "a*": 14, "b*": 15, "C*": 20}, "sunlight_absorbed_by_an_opaque_piece_percent": 20, "daylight_through_a_10_nm_film_percent": 54, "width_of_hyperbolic_range_eV": 0.0, "absorption_of_a_small_sphere_in_water_um2_per_um3": {"400 to 700 nm": 32, "700 to 1350 nm": 0.9}, "mean_interband_ε2_from_800_to_2500_nm": 10}, "structure": {"cell": {"a": 10.939, "b": 2.847, "c": 7.028, "beta": 106.04}, "sites": [["Ag", "2a", 0, 0, 0], ["Au", "2a", 0.057, 0, 0.6187], ["Au", "2a", 0.3329, 0, 0.6687], ["Au", "2a", 0.3916, 0, 0.2825], ["Au", "2a", 0.6645, 0, 0.3313], ["Au", "2a", 0.7251, 0, 0.9513]], "relaxed_in": "r²SCAN", "starting_structure": "a calculated one from the Alexandria database"}, "ground_state": {"method": "r²SCAN", "program": "dft", "energy_above_hull_meV_per_atom": 15, "magnetic_order": "none"}, "notes_on_the_results": {"notes": ["The free electrons' plasma energy is 8.31 eV (9.0 along b, 8.0 at 23° from a and 7.9 at 39° from c). The plasmon is given for light polarised in the direction in which the crystal conducts best. That polarisation's ε₁ first rises through zero at 5.14 eV, but with an ε₂ of 4.3 that is too damped to count as a plasmon. With such a loss a zero counts only if its width is under a fifth of its energy, and this one's width is more than that energy. The lowest zero that is sharp, or has little loss, is the plasmon at 21.92 eV.", "Up to 8 eV, the mean ε₂ of the transitions between bands has a local peak of 7.3 at 2.9 eV. For light polarised in the direction in which the crystal conducts best, the ε₂ of the transitions between bands is already over 1 at 0.3 eV, the lowest energy that is looked at, so no onset is given. But it falls under 1 higher up. Counting only energies below 5 eV, it stays there longest from 0.89 eV, and that stretch ends at 1.67 eV. A clear window, in which it stays under 1 just above the plasmon, is looked for only where the plasmon lies under 5 eV.", "At 633 nm, depending on the polarisation, the reflectance runs from 84 to 90%, a contrast of 6 points.", "The absorption of a small sphere of it in water has no strong, clear peak between 0.5 and 5 eV, but rises to 80 μm² per μm³ by 5 eV. The sphere's plasmon needs ε₁ near −3.5 and a small ε₂.", "From 5.15 eV to 5.59 eV, ε₁ is negative for one polarisation and positive for another. But to count as hyperbolic it has to be larger in size than ε₂ in both, and no such range is 0.05 eV wide. Within that stretch it comes nearest at 5.38 eV, where ε is −0.23 + 3.9i at 28° from a and 0.25 + 4.2i along b."]}, "run_times": {"this_property": ["r²SCAN single point with independent-particle optics (6 atoms, 648 k-points, 324-point k-mesh for the optics, 91 bands, k·p interpolation between the k-points): 2.4 min on 4 vCPUs (AMD EPYC)."]}}